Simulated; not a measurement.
{"formula": "CaMgPBr", "space_group": "R-3m", "property": "Bader charges", "method": {"name": "r²SCAN+rVV10, with Bader's analysis of the density", "program": "our DFT code", "known_error": "In our tests on over 100 crystals, our DFT code's and VASP's mean charges of an element differed by 0.01 e in the median, and by about 0.3 e at most, in perchlorates, where our DFT code's match a calculation with all the electrons."}, "notes": ["A Bader charge is not an oxidation state: in a salt it's usually smaller, and in an alloy it also counts how the atoms share the space.", "Our own script averages the atoms' charges, and gives any maximum of the density on a bond between two like atoms of a non-metal or metalloid to those atoms.", "The remaining notes are on the crystal's structure and ground state.", "The gap in r²SCAN+rVV10 is typically 20 to 30% too narrow, by our tests."], "values": {"mean_charges_e": {"Ca": 1.51, "Mg": 1.61, "P": -2.34, "Br": -0.79}, "mean_basin_volumes_Å3": {"Ca": 13.8, "Mg": 6.4, "P": 40.1, "Br": 40.7}}, "structure": {"cell": {"a": 4.222, "c": 39.489}, "sites": [["Ca", "6c", 0, 0, 0.0881], ["Mg", "6c", 0, 0, 0.3097], ["P", "6c", 0, 0, 0.3767], ["Br", "6c", 0, 0, 0.206]], "relaxed_in": "r²SCAN+rVV10", "starting_structure": "a calculated one from the Alexandria database"}, "ground_state": {"method": "r²SCAN+rVV10", "program": "our DFT code", "energy_above_hull_meV_per_atom": 3, "magnetic_order": "none"}, "run_times": {"this_property": ["Our DFT code, r²SCAN+rVV10 single point with Bader charges (8 atoms, 196 k-points): 17 s on 4 vCPUs (Intel Xeon)."]}}